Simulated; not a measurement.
{"formula": "W4Cr5", "space_group": "I4/mmm", "property": "plasma frequency and Fermi velocity", "method": {"name": "r²SCAN", "program": "The DFT code and BoltzTraP2 26.3.1", "known_error": "In our tests on 28 metals, its plasma frequencies missed the measured ones by 13% in the median and were mostly too high, most of all in the magnets Fe and FeSn, at 1.7 and 2.6 times the measured."}, "notes": ["BoltzTraP2 interpolated the bands from 561 irreducible k-points. The sums over the Fermi surface are at 300 K, without spin–orbit coupling. The plasma frequency is Drude's, unscreened. All electrons are taken to have one mean free path λ, which isn't calculated. Correlations that make electrons heavier are left out.", "These are the figures of the magnetic order that is given, and can change much with that order.", "The remaining notes are on the crystal's structure and ground state.", "r²SCAN puts the magnetic metals Cr, Fe and Co too low in energy beside many of their compounds, so one that has been made can seem unstable, most of all where that element is among its competing phases.", "r²SCAN can give a metal moments that are too large, or that the real one lacks, and can choose the wrong order.", "r²SCAN's large moments on Cr made several metals' volumes over 5% too large in our tests."], "structure": {"cell": {"a": 9.12, "c": 3.053}, "sites": [["W", "8i", 0.328, 0, 0], ["Cr", "2a", 0, 0, 0], ["Cr", "8h", 0.3347, 0.3347, 0]], "relaxed_in": "r²SCAN", "starting_structure": "a calculated one from the Alexandria database"}, "values": {"plasma_frequency_eV": 3.28, "rms_fermi_velocity_1e5_m_per_s": 4.58, "resistivity_times_mean_free_path_1e-16_ohm_m2": 22.9, "lowest_plasma_frequency_eV": 3.12, "highest_plasma_frequency_eV": 3.56, "resistivity_times_mean_free_path_along_best_axis_1e-16_ohm_m2": 20.5, "resistivity_times_mean_free_path_along_worst_axis_1e-16_ohm_m2": 24.2}, "ground_state": {"method": "r²SCAN", "program": "dft", "energy_above_hull_meV_per_atom": 160, "magnetic_order": "antiferromagnetic"}, "notes_on_the_results": {"notes": ["The plasma frequency is 3.12 eV in the ab plane and 3.56 along c, with a root mean square of 3.28. On their own k-mesh, these sums have 0.28 states per eV and atom at the Fermi level.", "The resistivity times λ is 24.2 × 10⁻¹⁶ Ω m² in the ab plane and 20.5 along c, with a harmonic mean of 22.9."]}, "run_times": {"this_property": ["r²SCAN single point with band energies, 8 runs (18 atoms, 352 k-points, spin-polarised): from 38 s (bands at 45 k-points) to 2.8 min (bands at 320 k-points) on 16 vCPUs, summing to 11 min.", "BoltzTraP2, band interpolation and Boltzmann transport, 4 runs (18 atoms): from 6 s (22 bands, 45 irreducible k-points) to 17 s (24 bands, 561 irreducible k-points) on 4 vCPUs (AMD EPYC), summing to 38 s.", "Together these used 3.1 vCPU-hours."]}}